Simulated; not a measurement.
{"formula": "Bi2MgSnO6", "space_group": "R3", "property": "phonon spectrum", "method": {"name": "harmonic phonons by finite displacements in r²SCAN", "program": "The DFT code for the forces and phonopy 4.13 for the dynamical matrices, with our own scripts for the force constants, their interpolation and the sums", "known_error": "In our tests of r²SCAN on insulators without moments, the highest optical frequency at Γ, without any longitudinal shift, was typically 1.3% from the measured one (91 crystals) and the entropy at 298 K 1.2% (62), with nine in ten within about 6 and 4%, but one soft polar mode was 30% too low. Those tests had phonopy's usual interpolation, and not this one, which hasn't been tested against measurement. It's least sure for the softest sound waves, which it can make too stiff or too soft, and so for the displacements, above all in layers, chains or molecules."}, "notes": ["The force constants are from frozen waves at 4 distinct wavevectors, on a superlattice that is at least 11 Å across.", "The LO–TO splitting is from Born charges and ε∞ found by perturbation theory with r²SCAN.", "The sums over the modes are given whether or not the crystal survives to each temperature, and leave out anharmonicity and thermal expansion.", "An instability between the calculated wavevectors could be missed, as could a weak one to a uniform strain.", "The Debye temperature is that of a Debye spectrum with the same mean frequency, and can lie far from the usual one, which rests on the sound waves.", "Wavevectors q are in the reciprocal axes of the conventional cell.", "The vibrations are calculated without spin–orbit coupling, which can shift them with such heavy atoms.", "The remaining notes are on the crystal's structure and ground state.", "With spin–orbit coupling a gap in r²SCAN is usually too narrow, so it needn't be nearer the real one than the gap without."], "values": {"has_imaginary_modes": false, "highest_frequency_cm-1": 656, "optical_frequencies_at_gamma_cm-1": [77, 77, 114, 136, 136, 153, 237, 248, 248, 288, 288, 292, 319, 319, 324, 327, 345, 345, 373, 373, 469, 469, 472, 567, 567, 571, 656], "frequencies_at_zone_boundary_cm-1": {"q = (1/2, 0, 1/2)": [51, 59, 73, 79, 87, 94, 156, 169, 193, 198, 229, 270, 278, 289, 297, 300, 319, 327, 342, 345, 384, 392, 461, 476, 502, 516, 546, 555, 637, 645], "q = (0, 1/2, 1)": [57, 61, 68, 76, 93, 111, 143, 156, 175, 190, 222, 246, 272, 278, 290, 302, 317, 326, 357, 371, 384, 390, 463, 487, 502, 543, 566, 566, 606, 637], "q = (0, 0, 3/2)": [64, 64, 68, 68, 91, 101, 170, 170, 202, 214, 214, 255, 284, 284, 284, 293, 311, 311, 367, 367, 383, 383, 490, 504, 504, 517, 542, 542, 625, 646]}, "dispersion_cm-1": {"(ζ, 0, 0)": {"ζ = 0": [0, 0, 0, 77, 90, 114, 136, 153, 175, 237, 248, 261, 288, 292, 311, 319, 324, 327, 338, 345, 371, 373, 457, 469, 472, 492, 567, 571, 626, 656], "ζ = 3/4*": [50, 64, 77, 80, 91, 97, 155, 167, 198, 217, 239, 244, 268, 287, 297, 301, 318, 324, 347, 358, 377, 385, 474, 494, 505, 508, 549, 565, 618, 646], "ζ = 3/2": [57, 61, 68, 76, 93, 111, 143, 156, 175, 190, 222, 246, 272, 278, 290, 302, 317, 326, 357, 371, 384, 390, 463, 487, 502, 543, 566, 566, 606, 637]}, "(ζ, ζ, 0)": {"ζ = 0": [0, 0, 0, 77, 90, 114, 136, 153, 175, 237, 248, 261, 288, 292, 311, 319, 324, 327, 338, 345, 371, 373, 457, 469, 472, 492, 567, 571, 626, 656], "ζ = 1/3*": [61, 68, 75, 82, 87, 95, 157, 177, 189, 206, 219, 253, 274, 283, 295, 305, 321, 334, 341, 360, 379, 386, 461, 472, 508, 521, 555, 568, 627, 636], "ζ = 1/2": [57, 61, 68, 76, 93, 111, 143, 156, 175, 190, 222, 246, 272, 278, 290, 302, 317, 326, 357, 371, 384, 390, 463, 487, 502, 543, 566, 566, 606, 637]}, "(0, 0, ζ)": {"ζ = 0": [0, 0, 0, 77, 77, 114, 136, 136, 190, 246, 248, 248, 288, 288, 292, 319, 319, 325, 345, 345, 373, 373, 469, 469, 469, 520, 567, 567, 603, 656], "ζ = 3/4*": [32, 34, 70, 80, 82, 106, 148, 150, 193, 224, 250, 251, 278, 287, 295, 313, 313, 318, 347, 353, 375, 386, 478, 483, 484, 520, 555, 560, 612, 654], "ζ = 3/2": [64, 64, 68, 68, 91, 101, 170, 170, 202, 214, 214, 255, 284, 284, 284, 293, 311, 311, 367, 367, 383, 383, 490, 504, 504, 517, 542, 542, 625, 646]}}, "density_of_states": {"bin_width_cm-1": 40, "percent_of_modes": [1, 11, 8, 4, 7, 6, 7, 12, 10, 8, 0, 5, 7, 4, 4, 4, 2]}, "mean_frequency_cm-1": 309, "mean_frequency_by_element_cm-1": {"Bi": 101, "Mg": 313, "Sn": 212, "O": 394}, "debye_temperature_of_the_mean_frequency_K": 593, "widest_gap_cm-1": 62, "branch_groups": [{"branches": 6, "range_cm-1": [0, 114], "kinetic_energy_percent": {"Bi": 84}}, {"branches": 16, "range_cm-1": [136, 393], "kinetic_energy_percent": {"O": 63, "Mg": 17, "Sn": 14}}, {"branches": 6, "range_cm-1": [455, 571], "kinetic_energy_percent": {"O": 94}}, {"branches": 2, "range_cm-1": [603, 656], "kinetic_energy_percent": {"O": 95}}], "zero_point_energy_meV_per_atom": 57.5, "vibrational_free_energy_meV_per_atom": {"50 K": 57, "100 K": 55, "200 K": 43, "298 K": 23, "600 K": -75, "1000 K": -262}, "vibrational_entropy_J_per_K_mol_atoms": {"50 K": 2.4, "100 K": 6.7, "200 K": 15.6, "298 K": 23.0, "600 K": 38.5, "1000 K": 50.7}, "isochoric_heat_capacity_J_per_K_mol_atoms": {"50 K": 4.1, "100 K": 9.1, "200 K": 16.6, "298 K": 20.2, "600 K": 23.5, "1000 K": 24.4}, "isochoric_specific_heat_at_298_K_J_per_g_K": 0.307, "mean_on_site_force_constant_N_per_m": {"Bi": 184, "Mg": 150, "Sn": 423, "O": 166}, "rms_displacement_along_one_axis_at_298_K_Å": {"Bi": 0.082, "Mg": 0.079, "Sn": 0.066, "O": 0.088}, "rms_displacement_along_one_axis_at_0_K_Å": {"Bi": 0.032, "Mg": 0.05, "Sn": 0.031, "O": 0.057}, "rms_displacement_by_axis_at_298_K_Å": {"Bi": {"c": 0.074, "perpendicular to c": 0.086}, "Mg": {"c": 0.08, "perpendicular to c": 0.079}, "Sn": {"c": 0.067, "perpendicular to c": 0.066}, "O": {"c": 0.086, "perpendicular to c": 0.089}}}, "structure": {"cell": {"a": 5.7, "c": 14.234}, "sites": [["Bi", "3a", 0, 0, 0], ["Bi", "3a", 0, 0, 0.5003], ["Mg", "3a", 0, 0, 0.2188], ["Sn", "3a", 0, 0, 0.7154], ["O", "9b", 0.1027, 0.3617, 0.2823], ["O", "9b", 0.1046, 0.7502, 0.7821]], "relaxed_in": "r²SCAN", "starting_structure": "a calculated one, made by putting other elements into a structure from the Materials Project or the Crystallography Open Database and relaxing it with the learned potential PET-OMat"}, "ground_state": {"method": "r²SCAN", "program": "dft", "energy_above_hull_meV_per_atom": 31, "magnetic_order": "none"}, "notes_on_the_results": {"notes": ["For the interpolation, each force constant, apart from the dipoles' part, which is summed by Ewald's method, is shared among its pair's periodic images, with weights that fall as the seventh power of their distance, and the shares are then adjusted to meet Born and Huang's conditions of rotational invariance and zero stress. That leaves the modes at the superlattice's own wavevectors as they were calculated.", "The optical frequencies at Γ are without the shift of the longitudinal modes, which takes none above the highest.", "The zone's boundary is listed only where a wave doubles the cell. The softest mode there has 70% of its kinetic energy on Bi, 15% on O and 14% on Sn.", "The dispersion's lines are in the reciprocal axes of the conventional cell, and run from Γ up to the wave that doubles the primitive cell. A point with * is interpolated, which is least sure for the lowest branches, and can make a real mode imaginary, or an imaginary one real. At ζ = 0 the longitudinal modes have their shift for that direction.", "The remaining notes are on the crystal's structure and ground state.", "Without spin–orbit coupling, a wide gap in r²SCAN of an oxide of Bi is typically within about 10% of the measured edge of absorption."]}, "run_times": {"this_property": ["r²SCAN single point, 93 runs: from 10 s (10 atoms, 4×4×4 k-mesh) to 24 s (20 atoms, 32 k-points) on 4 vCPUs (AMD EPYC), summing to 27 min.", "r²SCAN DFPT permittivity and Born charges with their ground state (10 atoms, 4×4×4 k-mesh, further k-points of its own for the field's response): 10 s on 16 vCPUs (AMD EPYC).", "phonopy, phonon spectrum and thermal properties from given force constants (10 atoms): 4 s on 4 vCPUs (AMD EPYC).", "phonopy, phonon spectrum and thermal properties from given force constants (10 atoms): 36 s on 1 vCPU (Intel Xeon).", "phonopy, phonon density of states from given force constants (10 atoms): 14 s on 1 vCPU (Intel Xeon).", "phonopy, phonon dispersion from given force constants (10 atoms): 1 s on 1 vCPU (Intel Xeon).", "Together these used 1.9 vCPU-hours."]}}